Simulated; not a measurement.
{"formula": "K(O2)F2", "space_group": "C2/m", "property": "magnetic ordering temperature, exchange couplings and magnons", "method": {"name": "r²SCAN linear response, with a classical Monte Carlo", "program": "The DFT code and UppASD 6.0.2", "known_error": "Our tests had too few crystals with such spins to give its error."}, "notes": ["The spins are turned slightly, with all the electrons free to relax, and the energy is mapped on E = −Σ J e·e over pairs of unit vectors, so a positive J favours parallel spins.", "The response is on a k-mesh of 147 points, with 112 empty bands and a smearing of 0.05 eV.", "The Curie–Weiss temperature is much rougher than an ordering temperature, and can have the wrong sign where couplings compete.", "With the same couplings, quantum spins S would have mean-field and Curie–Weiss temperatures (S + 1)/S times as large as these classical ones.", "The remaining notes are on the crystal's structure and ground state.", "Where the moments lie on non-metals, the gap in r²SCAN+rVV10 can be far narrower than a hybrid functional's.", "r²SCAN+rVV10 can choose the wrong magnetic order, or give one to a crystal that really has none."], "caution": "Some of these results are doubtful; see the notes after them.", "structure": {"cell": {"a": 6.445, "b": 4.005, "c": 6.297, "beta": 79.12}, "sites": [["K", "2a", 0, 0, 0], ["O", "4i", 0.409, 0, 0.507], ["F", "4i", 0.302, 0, 0.2189]], "relaxed_in": "r²SCAN+rVV10", "starting_structure": "a calculated one from the Alexandria database"}, "values": {"neel_temperature_K": null}, "ground_state": {"method": "r²SCAN+rVV10", "program": "dft", "energy_above_hull_meV_per_atom": 54, "magnetic_order": "antiferromagnetic"}, "notes_on_the_results": {"notes": ["None of the figures below is given as a value, since its spins lie on molecules or small clusters, whose atoms turn together, and the model takes each atom for a spin of its own.", "In this calculation it is an insulator. Its spins are O 0.50 μB, with what they induce around them.", "The chief couplings in meV, each with the first atom's number of such neighbours and how their spins lie: O–O +176.0 (1 at 1.16 Å, parallel), +0.5 (2 at 2.88 Å, opposed), −0.6 (4 at 3.79 Å, opposed), −0.01 (2 at 4.01 Å, parallel), −0.01 (2 at 4.17 Å, parallel), +0.03 (2 at 8.50 Å, opposed).", "All of one atom's couplings add up to: O +179 meV. In such a sum each counts as positive where it favours this order. The model fades them out between 7 and 14 Å, and each sum is of the faded ones, though the chief couplings are given whole. In the model, parallel spins lie 2.7 meV per spin above this order, with the structure held.", "In the model this order is stable against every small turn, so no spiral, canting or other order lies lower.", "In a classical Monte Carlo (UppASD) it is disordered even at a twenty-fifth of the 691 K of mean field, so no ordering temperature or magnons are given. Its couplings of over a twentieth of the strongest join the spins only into small groups. The Curie–Weiss temperature is +670 K for these classical spins."]}, "run_times": {"this_property": ["r²SCAN single point (10 atoms, 120 k-points, spin-polarised, light settings): 14 s on 4 vCPUs (Intel Xeon).", "r²SCAN single point with exchange couplings (10 atoms, 147 k-points, spin-polarised): 3.1 min on 16 vCPUs (Intel Xeon).", "UppASD, classical Heisenberg Monte Carlo temperature scan with the model's ground state and spin waves (4 spins and 594 couplings per cell, supercells of some thousands of spins): 10 s on 16 vCPUs (Intel Xeon).", "Together these used 53 vCPU-minutes."]}}